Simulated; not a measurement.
{"formula": "MgGaAlTe2Se2", "space_group": "C2", "property": "spin–orbit splittings at the band edges", "method": {"name": "r²SCAN with spin–orbit coupling", "program": "dft", "known_error": "In our tests on 11 semiconductors with no atom heavier than tellurium, r²SCAN's split-off energies were typically 5% under the measured ones (in Carrier and Wei, arXiv:cond-mat/0403409), while its gaps are usually too narrow, and its spin splittings have had only one test against measurement (Sakano et al., arXiv:1205.3005)."}, "notes": ["The bands, and so the gap, were made self-consistent with spin–orbit coupling, with no atom moved.", "Coordinates of k are in the reciprocal axes of the conventional cell.", "The remaining notes are on the crystal's structure and ground state.", "The gap in r²SCAN+rVV10 is typically 20 to 30% too narrow, by our tests.", "With spin–orbit coupling a gap in r²SCAN+rVV10 is usually too narrow, so it needn't be nearer the real one than the gap without."], "caution": "Some of these results are doubtful; see the notes after them.", "structure": {"cell": {"a": 8.348, "b": 11.104, "c": 5.912, "beta": 133.16}, "sites": [["Mg", "2a", 0, 0, 0], ["Ga", "2a", 0, 0.4888, 0], ["Al", "2b", 0, 0.7265, 0.5], ["Te", "4c", 0.2255, 0.3485, 0.4847], ["Se", "4c", 0.2275, 0.6212, 0.9876]], "relaxed_in": "r²SCAN+rVV10", "starting_structure": "a calculated one from the Open Quantum Materials Database"}, "values": {"r²SCAN_gap_without_the_coupling_eV": 2.06, "r²SCAN_gap_with_the_coupling_eV": 1.93, "valence_top_at": "Γ", "conduction_bottom_at": "zone-boundary point k = (1, 0, −0.5)", "valence_spin_splitting_meV": 0, "valence_spin_splitting_coefficient_α_eV_Å": 0.11, "conduction_spin_splitting_meV": 0, "conduction_spin_splitting_coefficient_α_eV_Å": 0.18}, "ground_state": {"method": "r²SCAN+rVV10", "program": "dft", "energy_above_hull_meV_per_atom": 45, "magnetic_order": "none"}, "notes_on_the_results": {"notes": ["Without the coupling, the valence edge at Γ has three levels within 320 meV. With it, the second pair of levels there lies 245 meV lower than the first, and the third 795 meV lower. The closest fit to one threefold level has a split-off energy of 632 meV. That doesn't count as a value, since levels so far apart may be unrelated, and fit by chance.", "Without the coupling, the conduction edge isn't a threefold level that lies clear of the other bands, so it gets no split-off energy.", "Spins at the valence edge: the band's two branches lie within 1 meV of each other. Near Γ they part by 2αk, with a linear coefficient α of 0.11 eV Å roughly along [1 0 1], 0.06 along [0 1 0], and next to nothing at right angles to both. The spins mix Rashba's pattern with Dresselhaus's. Their component along any one axis makes up at most 65% of their squared length, with each direction of k weighted by its splitting squared. Rashba's pattern makes up 44% of the spins' squared length, with the same weights.", "Spins at the conduction edge: the band's two branches lie within 1 meV of each other. Near the zone-boundary point k = (1, 0, −0.5) they part by 2αk, with a linear coefficient α of 0.18 eV Å roughly along [1 0 −3] and next to nothing across it. The spins keep mostly to one axis, roughly along [1 0 1]. Their component along it makes up 92% of their squared length, with each direction of k weighted by its splitting squared. Rashba's pattern makes up 59% of the spins' squared length, with the same weights."]}, "run_times": {"this_property": ["r²SCAN single point, 2 runs (7 atoms): 17 s (48 k-points) and 45 s (200 k-points) on 4 vCPUs (Intel Xeon).", "r²SCAN single point with band energies, 2 runs (7 atoms, 48 k-points): 26 s (bands at 25 k-points) and 52 s (bands at 109 k-points) on 4 vCPUs (Intel Xeon).", "r²SCAN+SOC single point with band energies (7 atoms, 48 k-points, with a search for the band edges over many further k-points): 38 s on 16 vCPUs (Intel Xeon).", "Together these used 19 vCPU-minutes."]}}